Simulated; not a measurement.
{"subject": "A step of wet etching: the Ge–Ge bond of Ge(GeH₃)(OH)₂–GeH₃, attacked in water by HF with HCl, with 3 further water molecules", "context": "The cluster is a free molecule that stands for one site of germanium, with no lattice to hold it. The etchant is met in HF–HCl cleans. Clusters and etchants are crossed systematically, so this needn't be a workable etch, and one step's rate isn't a film's etch rate.", "cluster_smiles": "[OH][Ge:1]([OH])([GeH3])[GeH3:2]", "etchant_smiles": "[FH:3].Cl", "numbered_atoms": "1 is the centre, 2 leaves it, and 3 or an atom like it attacks. Protons on N, O, S and halogens are free to move, so the names are of the starting forms.", "total_charge": 0, "method": {"search": "A learned potential (OrbMol-v2), with a correction for the solvent that we fitted to DFT, searched at random for the complexes, intermediates and saddles, with protons passing directly or by way of the other molecules. It kept only paths on which the named etchant breaks the named bond, though a water may bind the centre too, and which leave the cluster's other bonds whole. So an attack by another of the molecules, on another bond or on a capping group may be faster. Most of that search ran on a quicker network that we taught to copy the potential, which then refined the lowest. All structures are closed shells, so no path by way of radicals, or of the solid's own electrons and holes, was searched.", "structures_and_vibrations": "B3LYP-D4 in PySCF, in a C-PCM continuum of water with SMD's radii (but at least 2 Å for metals), then converged the lowest candidates, followed each saddle downhill to both its ends by relaxations in short steps, and gave the vibrations, by differences of its forces. Its basis is def2-SVP on H to F, and def2-TZVP on heavier atoms without the main groups' f functions, with diffuse functions on N, chalcogens and halogens. Every structure, vibration and energy here is from DFT or beyond. ", "energies": "Final energies are single points by PySCF, in the def2-TZVPD basis with density fitting, in SMD's continuum of water at 25 °C, with SMD18's radii for Br and I and at least 2 Å for each metal. Elements past Kr have def2's scalar-relativistic core potentials, and there is no other relativity, no spin–orbit coupling and no counterpoise correction. The second continuum is C-PCM, with 1.2 times the van der Waals radii (1.32 Å for H, and at least 2.4 Å for metals) and no surface tensions. The values in a vacuum are on the same structures. There most ions with two or more negative charges don't bind their last electrons, which only the basis holds in. CCSD(T) is a composite estimate of its basis limit in a vacuum, with ωB97M-V's solvation energy added: Hartree–Fock in quadruple zeta, MP2's correlation extrapolated from triple and quadruple zeta (both by PySCF), and Psi4's DLPNO-CCSD(T) less its local MP2 in triple zeta, with its normal cut-offs, but for a tight one on pairs and looser ones on triples. The bases are jun-cc-pV(n+d)Z for H, B to F and Al to Cl, cc-pwCVnZ for the d block, and aug-cc-pwCVnZ less its highest diffuse shell for the heavier p block, with core potentials from Cu on. The d block's outer cores and the heavier p block's d shells are correlated, and other cores are frozen. On 14 small reactions of ours, the local approximation was 0.014 eV (0.6% of their mean size) from canonical CCSD(T) on average, and at most 0.04 eV (3%), and bound every complex a little too weakly.", "charges_and_bond_orders": "Charges, Wiberg's bond orders (both in intrinsic atomic orbitals) and frontier levels are ωB97M-V's in SMD. Atoms are numbered by their lines in that point's own structure, and angles are in degrees.", "free_energies": "A free energy adds to each method's energy the zero-point and thermal terms of a rigid rotor and harmonic oscillator, with Grimme's free-rotor entropy for soft modes, at 1 mol/L. Each state is the lowest arrangement that was found for it, with no symmetry number or entropy of conformers, so values are for one bond. Changes of conformer and of hydrogen bonds, the moves of protons away from an intermediate's centre or within the reactants' and products' complexes, and a metal's uptake of water are all taken to be fast.", "barriers_and_rates": "The barrier is the largest rise in free energy along the path, from the separate reactants, their complex, or any intermediate that is reached before that rise's top. B3LYP-D4, with estimated thermal terms, judges which minima off the path are so reached. But where such a minimum seemed deep enough to raise the barrier, and its way in lay within about 30 kJ/mol of that top, ωB97M-V at 25 °C settles it for all methods. Every method's barrier is along the path that is lowest by ωB97M-V, which needn't be its own lowest. Rates are Eyring's, with no tunnelling or recrossing. The continuum is that of pure water at 25 °C at every temperature, which is a rough stand-in for a hot or concentrated bath, and its own entropy is counted in the energy. Bringing molecules together costs a gas's entropy here, so a barrier from the separate reactants probably grows too fast with temperature, by roughly 15 kJ/mol in 100 K, and these rates give no reliable activation energy."}, "known_errors": "These calculations missed their check against measurements, in every method. On 31 measured rates of molecules in water, ωB97M-V's barriers are 13 kJ/mol (17%) off on average, which is over a hundredfold in rate. It orders 49 of 53 clearly different pairs of molecules' rates rightly, but its differences are about as far off as the measured ones are large. Against 19 etch rates of Si, Ge and their compounds, each taken as one site's barrier, it's 27 kJ/mol (30%) off, and orders only 16 of 21 clear pairs rightly, so it doesn't predict selectivities. Its 22 activation energies are 30 kJ/mol (51%) too low on average. No molecule tested an oxidation, fluoride's attack on Si, or any bond of Si or Ge but Si–O, and nothing tested HfO₂, ZrO₂, a low-k film or any III–V compound but AlN. For bonds of Ge, ωB97M-V rightly makes SiGe slower than Si in TMAH, but with a barrier 40 kJ/mol (46%) too high. That of Ge in H₂O₂ is 57 (83%) too high, which wrongly makes it slower than Si there, though it really etches far faster. In our own tests, three new searches in place of the one, with an earlier and less thorough way of following them up, moved 102 barriers by 4 kJ/mol (6%) on average, 13 of them by over 10, and by at most 26. Converging and vibrating the structures again in a triple-zeta basis on every atom moved 21 smaller cases' barriers by 1.2 kJ/mol (1.4%) on average, and by at most 4. The forces leave out the grid's response. Adding it, on a finer grid, moved 34 structures' free energies by 0.3 kJ/mol on average (0.4% of a typical barrier), and by at most 3.", "separate_reactants": {"about": "The zero of every level is the cluster alone at 1 mol/L, and the etchant together with its waters at 1 mol/L, each in the continuum. That leaves out the coming together of Cl⁻, H₃O⁺ and HF from a dilute bath, whose free energy is +45 kJ/mol by ωB97M-V at 1 mol/L, from three waters round each.", "cluster": {"centre": "Ge2", "centre's_charge": 0.92, "centre's_neighbours": [{"atoms": "Ge2–Ge5", "group": "GeH₃, which leaves", "length_ang": 2.448, "bond_order": 0.93, "charge": 0.25}, {"atoms": "Ge2–O1", "group": "OH", "length_ang": 1.833, "bond_order": 0.74, "charge": -0.89, "hydrogen_bonds_accepted": 0, "angle_from_the_leaving_atom": 109}, {"atoms": "Ge2–O3", "group": "OH", "length_ang": 1.833, "bond_order": 0.74, "charge": -0.89, "hydrogen_bonds_accepted": 0, "angle_from_the_leaving_atom": 109}, {"atoms": "Ge2–Ge4", "group": "GeH₃", "length_ang": 2.439, "bond_order": 0.95, "charge": 0.28, "angle_from_the_leaving_atom": 123}], "highest_filled_eV": -9.224, "lowest_empty_eV": 0.907}, "etchant_with_its_waters": {"molecules": "Cl⁻ + HF + H₃O⁺ + 2 H₂O", "highest_filled_eV": -9.801, "imaginary_modes_counted_as_real_per_cm": ["38i"]}}, "mechanism": "associative: the centre takes a new group, and the bond breaks afterwards", "lowest_path_found": [{"point": "the reactants' complex", "molecules": "Ge₃H₉O₂⁺ + HF + Cl⁻ + 3 H₂O", "free_energy_at_25_C_kJ_per_mol": {"ωB97M-V": -2.2, "PBE0-D3(BJ)": -2.2, "r²SCAN-D4": 1.3, "LC-ωPBE-D3(BJ)": 1.9, "ωB97M-V in C-PCM": 5.2}, "energy_without_thermal_terms_by_ωB97M-V_kJ_per_mol": -69.2, "centre": "Ge2", "centre's_charge": 0.87, "centre's_neighbours": [{"atoms": "Ge2–Ge5", "group": "GeH₃, which leaves", "length_ang": 2.443, "bond_order": 0.95, "charge": 0.33}, {"atoms": "Ge2–O1", "group": "OH₂", "length_ang": 1.911, "bond_order": 0.6, "charge": -0.69, "hydrogen_bonds_accepted": 0, "angle_from_the_leaving_atom": 104}, {"atoms": "Ge2–O3", "group": "OH", "length_ang": 1.836, "bond_order": 0.73, "charge": -0.78, "hydrogen_bonds_accepted": 1, "angle_from_the_leaving_atom": 105}, {"atoms": "Ge2–Ge4", "group": "GeH₃", "length_ang": 2.447, "bond_order": 0.94, "charge": 0.32, "angle_from_the_leaving_atom": 130}]}, {"point": "saddle 1", "what": "Between the two ends of its descents, Ge2–F6 forms, H19 moves from O9 to O3, H23 moves from O10 to O9 and H25 moves from F6 to O10.", "unstable_mode_per_cm": "160i", "that_mode_mostly_changes": ["O10–H25", "F6–H25", "Ge2–F6", "O9–H23"], "free_energy_at_25_C_kJ_per_mol": {"ωB97M-V": 17.0, "PBE0-D3(BJ)": 24.5, "r²SCAN-D4": 22.3, "LC-ωPBE-D3(BJ)": 24.3, "ωB97M-V in C-PCM": 12.2}, "energy_without_thermal_terms_by_ωB97M-V_kJ_per_mol": -47.1, "centre": "Ge2", "centre's_charge": 0.86, "centre's_neighbours": [{"atoms": "Ge2–Ge5", "group": "GeH₃, which leaves", "length_ang": 2.444, "bond_order": 0.94, "charge": 0.31}, {"atoms": "Ge2–O1", "group": "OH₂", "length_ang": 2.068, "bond_order": 0.41, "charge": -0.69, "hydrogen_bonds_accepted": 0, "angle_from_the_leaving_atom": 95}, {"atoms": "Ge2–O3", "group": "OH", "length_ang": 1.81, "bond_order": 0.79, "charge": -0.83, "hydrogen_bonds_accepted": 1, "angle_from_the_leaving_atom": 116}, {"atoms": "Ge2–Ge4", "group": "GeH₃", "length_ang": 2.438, "bond_order": 0.95, "charge": 0.32, "angle_from_the_leaving_atom": 132}, {"atoms": "Ge2–F6", "group": "F", "length_ang": 2.343, "bond_order": 0.18, "charge": -0.58, "hydrogen_bonds_accepted": 1, "angle_from_the_leaving_atom": 82}], "other_changing_bonds": [{"atoms": "F6–H25", "length_ang": 1.152, "bond_order": 0.39}, {"atoms": "O9–H23", "length_ang": 1.569, "bond_order": 0.17}, {"atoms": "O10–H23", "length_ang": 1.021, "bond_order": 0.66}, {"atoms": "O10–H25", "length_ang": 1.196, "bond_order": 0.43}]}, {"point": "intermediate 1", "what": "an adduct", "molecules": "Ge₃H₁₀O₂F⁺ + Cl⁻ + 3 H₂O", "free_energy_at_25_C_kJ_per_mol": {"ωB97M-V": -3.1, "PBE0-D3(BJ)": 9.3, "r²SCAN-D4": 8.6, "LC-ωPBE-D3(BJ)": 7.4, "ωB97M-V in C-PCM": -5.6}, "energy_without_thermal_terms_by_ωB97M-V_kJ_per_mol": -67.3, "centre": "Ge2", "centre's_charge": 0.9, "centre's_neighbours": [{"atoms": "Ge2–Ge5", "group": "GeH₃, which leaves", "length_ang": 2.446, "bond_order": 0.94, "charge": 0.33}, {"atoms": "Ge2–O1", "group": "OH₂", "length_ang": 1.895, "bond_order": 0.61, "charge": -0.68, "hydrogen_bonds_accepted": 0, "angle_from_the_leaving_atom": 111}, {"atoms": "Ge2–O3", "group": "OH₂", "length_ang": 2.51, "bond_order": 0.17, "charge": -0.76, "hydrogen_bonds_accepted": 0, "angle_from_the_leaving_atom": 84}, {"atoms": "Ge2–Ge4", "group": "GeH₃", "length_ang": 2.442, "bond_order": 0.94, "charge": 0.32, "angle_from_the_leaving_atom": 136}, {"atoms": "Ge2–F6", "group": "F", "length_ang": 1.872, "bond_order": 0.51, "charge": -0.6, "hydrogen_bonds_accepted": 1, "angle_from_the_leaving_atom": 100}]}, {"point": "saddle 2", "what": "Between the two ends of its descents, Ge2–Ge5 breaks, H24 moves from O3 to O9 and H26 moves from O1 to O10.", "unstable_mode_per_cm": "42i", "that_mode_mostly_changes": ["Ge2–Ge5"], "free_energy_at_25_C_kJ_per_mol": {"ωB97M-V": 136.3, "PBE0-D3(BJ)": 138.4, "r²SCAN-D4": 134.2, "LC-ωPBE-D3(BJ)": 157.9, "ωB97M-V in C-PCM": 146.7}, "energy_without_thermal_terms_by_ωB97M-V_kJ_per_mol": 64.3, "centre": "Ge2", "centre's_charge": 1.37, "centre's_neighbours": [{"atoms": "Ge2–Ge5", "group": "GeH₃, which leaves", "length_ang": 3.593, "bond_order": 0.08, "charge": -0.37}, {"atoms": "Ge2–O1", "group": "OH", "length_ang": 1.821, "bond_order": 0.7, "charge": -0.8, "hydrogen_bonds_accepted": 1, "angle_from_the_leaving_atom": 79}, {"atoms": "Ge2–O3", "group": "OH", "length_ang": 1.817, "bond_order": 0.71, "charge": -0.8, "hydrogen_bonds_accepted": 1, "angle_from_the_leaving_atom": 67}, {"atoms": "Ge2–Ge4", "group": "GeH₃", "length_ang": 2.444, "bond_order": 0.91, "charge": 0.33, "angle_from_the_leaving_atom": 85}, {"atoms": "Ge2–F6", "group": "F", "length_ang": 1.784, "bond_order": 0.62, "charge": -0.59, "hydrogen_bonds_accepted": 0, "angle_from_the_leaving_atom": 160}], "other_changing_bonds": [{"atoms": "O1–H26", "length_ang": 1.502, "bond_order": 0.2}, {"atoms": "O3–H24", "length_ang": 1.499, "bond_order": 0.2}, {"atoms": "O9–H24", "length_ang": 1.04, "bond_order": 0.62}, {"atoms": "O10–H26", "length_ang": 1.036, "bond_order": 0.63}], "other_imaginary_modes_counted_as_real_per_cm": ["11i"]}, {"point": "intermediate 2", "what": "an intermediate with the bond broken and a new group on the centre", "molecules": "Ge₂H₅O₂F + GeH₃⁻ + Cl⁻ + 2 H₃O⁺ + H₂O", "free_energy_at_25_C_kJ_per_mol": {"ωB97M-V": 122.6, "PBE0-D3(BJ)": 122.9, "r²SCAN-D4": 117.7, "LC-ωPBE-D3(BJ)": 139.7, "ωB97M-V in C-PCM": 135.9}, "energy_without_thermal_terms_by_ωB97M-V_kJ_per_mol": 61.0, "centre": "Ge2", "centre's_charge": 1.39, "centre's_neighbours": [{"atoms": "Ge2–Ge5", "group": "GeH₃, which leaves", "length_ang": 4.123, "bond_order": 0, "charge": -0.3}, {"atoms": "Ge2–O1", "group": "OH", "length_ang": 1.825, "bond_order": 0.69, "charge": -0.78, "hydrogen_bonds_accepted": 1, "angle_from_the_leaving_atom": 62}, {"atoms": "Ge2–O3", "group": "OH", "length_ang": 1.799, "bond_order": 0.76, "charge": -0.82, "hydrogen_bonds_accepted": 1, "angle_from_the_leaving_atom": 88}, {"atoms": "Ge2–Ge4", "group": "GeH₃", "length_ang": 2.445, "bond_order": 0.91, "charge": 0.34, "angle_from_the_leaving_atom": 74}, {"atoms": "Ge2–F6", "group": "F", "length_ang": 1.782, "bond_order": 0.62, "charge": -0.58, "hydrogen_bonds_accepted": 0, "angle_from_the_leaving_atom": 159}]}, {"point": "saddle 3", "what": "Between the two ends of its descents, H19 moves from O1 to Ge5 and H20 moves from O9 to O1.", "unstable_mode_per_cm": "638i", "that_mode_mostly_changes": ["O9–H20", "O1–H20"], "free_energy_at_25_C_kJ_per_mol": {"ωB97M-V": 128.4, "PBE0-D3(BJ)": 127.2, "r²SCAN-D4": 118.6, "LC-ωPBE-D3(BJ)": 145.9, "ωB97M-V in C-PCM": 139.7}, "energy_without_thermal_terms_by_ωB97M-V_kJ_per_mol": 70.1, "centre": "Ge2", "centre's_charge": 1.39, "centre's_neighbours": [{"atoms": "Ge2–Ge5", "group": "GeH₃, which leaves", "length_ang": 4.292, "bond_order": 0, "charge": -0.27}, {"atoms": "Ge2–O1", "group": "OH₂", "length_ang": 1.817, "bond_order": 0.7, "charge": -0.74, "hydrogen_bonds_accepted": 0, "angle_from_the_leaving_atom": 41}, {"atoms": "Ge2–O3", "group": "OH", "length_ang": 1.814, "bond_order": 0.72, "charge": -0.81, "hydrogen_bonds_accepted": 1, "angle_from_the_leaving_atom": 73}, {"atoms": "Ge2–Ge4", "group": "GeH₃", "length_ang": 2.451, "bond_order": 0.9, "charge": 0.34, "angle_from_the_leaving_atom": 159}, {"atoms": "Ge2–F6", "group": "F", "length_ang": 1.783, "bond_order": 0.62, "charge": -0.58, "hydrogen_bonds_accepted": 0, "angle_from_the_leaving_atom": 77}], "other_changing_bonds": [{"atoms": "O1–H19", "length_ang": 1.08, "bond_order": 0.58}, {"atoms": "O1–H20", "length_ang": 1.173, "bond_order": 0.45}, {"atoms": "Ge5–H19", "length_ang": 2.072, "bond_order": 0.3}, {"atoms": "O9–H20", "length_ang": 1.252, "bond_order": 0.38}]}, {"point": "the products' complex", "molecules": "Ge₂H₅O₂F + GeH₄ + Cl⁻ + H₃O⁺ + 2 H₂O", "free_energy_at_25_C_kJ_per_mol": {"PBE0-D3(BJ)": 0.0, "r²SCAN-D4": -8.8, "LC-ωPBE-D3(BJ)": -6.7, "ωB97M-V in C-PCM": -9.4}, "energy_without_thermal_terms_by_ωB97M-V_kJ_per_mol": -77.0, "centre": "Ge2", "centre's_charge": 1.38, "centre's_neighbours": [{"atoms": "Ge2–Ge5", "group": "GeH₄, which leaves", "length_ang": 4.225, "bond_order": 0, "charge": 0.39}, {"atoms": "Ge2–O1", "group": "OH", "length_ang": 1.769, "bond_order": 0.84, "charge": -0.86, "hydrogen_bonds_accepted": 0}, {"atoms": "Ge2–O3", "group": "OH", "length_ang": 1.816, "bond_order": 0.71, "charge": -0.81, "hydrogen_bonds_accepted": 1}, {"atoms": "Ge2–Ge4", "group": "GeH₃", "length_ang": 2.441, "bond_order": 0.92, "charge": 0.33}, {"atoms": "Ge2–F6", "group": "F", "length_ang": 1.811, "bond_order": 0.58, "charge": -0.57, "hydrogen_bonds_accepted": 1}], "imaginary_modes_counted_as_real_per_cm": ["6i"]}], "barrier": {"at_25_C_kJ_per_mol": {"ωB97M-V": 139.4, "PBE0-D3(BJ)": 140.6, "r²SCAN-D4": 134.2, "LC-ωPBE-D3(BJ)": 157.9, "ωB97M-V in C-PCM": 152.6}, "range_over_the_methods_kJ_per_mol": 23.7, "that_range_as_percent_of_ωB97M-V's_barrier": 17, "by_ωB97M-V_it_runs": "from intermediate 1 to saddle 2", "its_parts_by_ωB97M-V_kJ_per_mol": {"energy_in_a_vacuum": 160.9, "the_continuum": -29.4, "zero_point_energy": 1.2, "thermal_enthalpy": -7.8, "minus_T_times_entropy": 14.5}, "the_same_rise_by_the_structures'_B3LYP-D4_kJ_per_mol": 147.0}, "rates": [{"celsius": 25, "barrier_by_ωB97M-V_kJ_per_mol": 139.4, "log10_of_the_rate_per_second_with_1_mol_per_L_of_etchant_with_its_parts_together": {"ωB97M-V": -11.6, "PBE0-D3(BJ)": -11.8, "r²SCAN-D4": -10.7, "LC-ωPBE-D3(BJ)": -14.9, "ωB97M-V in C-PCM": -13.9}}, {"celsius": 80, "barrier_by_ωB97M-V_kJ_per_mol": 147.4, "log10_of_the_rate_per_second_with_1_mol_per_L_of_etchant_with_its_parts_together": {"ωB97M-V": -8.9, "PBE0-D3(BJ)": -9.2, "r²SCAN-D4": -8.6, "LC-ωPBE-D3(BJ)": -12.1, "ωB97M-V in C-PCM": -10.5}}], "another_path": {"mechanism": "associative: the centre takes a new group, and the bond breaks afterwards", "points": ["the reactants' complex", {"point": "saddle 4", "what": "Between the two ends of its descents, Ge2–F6 forms and H19 moves from F6 to O8.", "unstable_mode_per_cm": "147i", "that_mode_mostly_changes": ["F6–H19", "O8–H19", "Ge2–F6"], "free_energy_at_25_C_kJ_per_mol": {"ωB97M-V": 24.1, "PBE0-D3(BJ)": 33.8, "r²SCAN-D4": 32.4, "LC-ωPBE-D3(BJ)": 31.6, "ωB97M-V in C-PCM": 27.7}, "energy_without_thermal_terms_by_ωB97M-V_kJ_per_mol": -36.0, "centre": "Ge2", "centre's_charge": 0.88, "centre's_neighbours": [{"atoms": "Ge2–Ge5", "group": "GeH₃, which leaves", "length_ang": 2.439, "bond_order": 0.95, "charge": 0.31}, {"atoms": "Ge2–O1", "group": "OH", "length_ang": 1.8, "bond_order": 0.82, "charge": -0.88, "hydrogen_bonds_accepted": 0, "angle_from_the_leaving_atom": 112}, {"atoms": "Ge2–O3", "group": "OH₂", "length_ang": 2.103, "bond_order": 0.37, "charge": -0.7, "hydrogen_bonds_accepted": 0, "angle_from_the_leaving_atom": 94}, {"atoms": "Ge2–Ge4", "group": "GeH₃", "length_ang": 2.448, "bond_order": 0.94, "charge": 0.28, "angle_from_the_leaving_atom": 130}, {"atoms": "Ge2–F6", "group": "F", "length_ang": 2.282, "bond_order": 0.2, "charge": -0.57, "hydrogen_bonds_accepted": 1, "angle_from_the_leaving_atom": 83}], "other_changing_bonds": [{"atoms": "F6–H19", "length_ang": 1.155, "bond_order": 0.39}, {"atoms": "O8–H19", "length_ang": 1.193, "bond_order": 0.43}]}, {"point": "intermediate 3", "what": "an adduct", "molecules": "Ge₃H₉O₂F + Cl⁻ + H₃O⁺ + 2 H₂O", "free_energy_at_25_C_kJ_per_mol": {"ωB97M-V": 2.9, "PBE0-D3(BJ)": 11.7, "r²SCAN-D4": 9.6, "LC-ωPBE-D3(BJ)": 11.9, "ωB97M-V in C-PCM": -5.9}, "energy_without_thermal_terms_by_ωB97M-V_kJ_per_mol": -68.8, "centre": "Ge2", "centre's_charge": 0.95, "centre's_neighbours": [{"atoms": "Ge2–Ge5", "group": "GeH₃, which leaves", "length_ang": 2.446, "bond_order": 0.93, "charge": 0.28}, {"atoms": "Ge2–O1", "group": "OH", "length_ang": 1.855, "bond_order": 0.67, "charge": -0.8, "hydrogen_bonds_accepted": 1, "angle_from_the_leaving_atom": 115}, {"atoms": "Ge2–O3", "group": "OH₂", "length_ang": 2.342, "bond_order": 0.24, "charge": -0.75, "hydrogen_bonds_accepted": 0, "angle_from_the_leaving_atom": 87}, {"atoms": "Ge2–Ge4", "group": "GeH₃", "length_ang": 2.446, "bond_order": 0.93, "charge": 0.28, "angle_from_the_leaving_atom": 130}, {"atoms": "Ge2–F6", "group": "F", "length_ang": 1.882, "bond_order": 0.49, "charge": -0.65, "hydrogen_bonds_accepted": 0, "angle_from_the_leaving_atom": 97}]}, {"point": "saddle 5", "what": "Between the two ends of its descents, Ge2–Ge5 breaks and H26 moves from O3 to O10.", "unstable_mode_per_cm": "68i", "that_mode_mostly_changes": ["Ge2–Ge5"], "free_energy_at_25_C_kJ_per_mol": {"ωB97M-V": 138.6, "PBE0-D3(BJ)": 140.9, "r²SCAN-D4": 136.5, "LC-ωPBE-D3(BJ)": 160.3, "ωB97M-V in C-PCM": 146.7}, "energy_without_thermal_terms_by_ωB97M-V_kJ_per_mol": 66.7, "centre": "Ge2", "centre's_charge": 1.33, "centre's_neighbours": [{"atoms": "Ge2–Ge5", "group": "GeH₃, which leaves", "length_ang": 3.51, "bond_order": 0.13, "charge": -0.34}, {"atoms": "Ge2–O1", "group": "OH", "length_ang": 1.825, "bond_order": 0.7, "charge": -0.8, "hydrogen_bonds_accepted": 1, "angle_from_the_leaving_atom": 72}, {"atoms": "Ge2–O3", "group": "OH", "length_ang": 1.822, "bond_order": 0.71, "charge": -0.8, "hydrogen_bonds_accepted": 1, "angle_from_the_leaving_atom": 90}, {"atoms": "Ge2–Ge4", "group": "GeH₃", "length_ang": 2.439, "bond_order": 0.91, "charge": 0.34, "angle_from_the_leaving_atom": 77}, {"atoms": "Ge2–F6", "group": "F", "length_ang": 1.803, "bond_order": 0.59, "charge": -0.6, "hydrogen_bonds_accepted": 0, "angle_from_the_leaving_atom": 166}], "other_changing_bonds": [{"atoms": "O3–H26", "length_ang": 1.448, "bond_order": 0.23}, {"atoms": "O10–H26", "length_ang": 1.057, "bond_order": 0.6}]}, "intermediate 2", "saddle 3", "the products' complex"], "barrier_at_25_C_kJ_per_mol": {"ωB97M-V": 141.6, "PBE0-D3(BJ)": 143.2, "r²SCAN-D4": 136.5, "LC-ωPBE-D3(BJ)": 160.3, "ωB97M-V in C-PCM": 152.6}}, "net_reaction": {"about": "That bond's reaction with the neutral reagent, between separate molecules in the continuum with no explicit water, each at 1 mol/L but for water, which is pure. Against eight measured equilibria, ωB97M-V's net reactions are 28 kJ/mol (109%) too favourable for the four in which HF replaces a borate's OH, and 6 (47%) off on average for the rest. Against the NBS tables (Wagman et al., J. Phys. Chem. Ref. Data 11, Suppl. 2, 1982), ωB97M-V in SMD hydrates a lone HF 14 kJ/mol (43%) too weakly, and a water 4 kJ/mol (16%) too strongly, which by itself makes the side with HF too high.", "smiles": "F + [OH][Ge]([OH])([GeH3])[GeH3] >> [GeH4] + [OH][Ge]([OH])([F])[GeH3]", "free_energy_at_25_C_kJ_per_mol": {"ωB97M-V": -57.6, "PBE0-D3(BJ)": -43.6, "r²SCAN-D4": -58.6, "LC-ωPBE-D3(BJ)": -52.6, "CCSD(T)": -48.6, "ωB97M-V in C-PCM": -55.9}, "energy_without_thermal_terms_by_ωB97M-V_kJ_per_mol": -48.8}, "other_saddles_or_held_points": {"about": "These are the structures' own B3LYP-D4 energies, with no thermal terms, above the reactants' complex. None is on the paths above.", "list": [{"between": ["intermediate 2", "an adduct"], "is_a_saddle": true, "energy_kJ_per_mol": 148.8, "changing_bonds_ang": ["Ge–Ge 3.59"]}, {"between": ["an intermediate with the bond broken and a new group on the centre", "a side reaction's product"], "is_a_saddle": true, "energy_kJ_per_mol": 156.6, "changing_bonds_ang": ["Ge–Ge 3.57"]}, {"between": ["the reactants' complex", "intermediate 2"], "is_a_saddle": true, "energy_kJ_per_mol": 160.7, "changing_bonds_ang": ["Ge–Ge 3.61", "O–H 1.48", "O–H 1.05"]}, {"between": ["intermediate 3", "an intermediate with the bond broken and a new group on the centre"], "is_a_saddle": true, "energy_kJ_per_mol": 168.3, "changing_bonds_ang": ["Ge–Ge 3.64"]}]}, "starts_in_the_search": 9617, "series": ["Ge–GeH₃, with OH or GeH₃ on the centre, in which what changes is the number of GeH₃ groups on the centre", "Ge(GeH₃)–GeH₃, with H or OH on the centre, in which what changes is the number of OH groups on the centre", "Ge(GeH₃)–GeH₃, with OH or F on the centre, in which what changes is the number of F groups on the centre", "M(OH)₂ with two M′H₃ groups, one of which leaves, in which what changes is the elements M and M′", "Ge(GeH₃)(OH)₂–GeH₃ with each etchant"], "structures_ang": {"the separate cluster": ["O -1.349 -1.132 1.211", "Ge -0.415 0.057 0.174", "O -1.645 1.314 -0.341", "Ge 1.050 1.229 1.732", "Ge 0.430 -1.097 -1.813", "H -1.805 -1.797 0.670", "H -2.152 1.022 -1.116", "H 0.211 1.858 2.860", "H 2.054 0.228 2.332", "H 1.812 2.332 0.977", "H 1.154 -0.086 -2.721", "H 1.410 -2.206 -1.389", "H -0.755 -1.722 -2.577"], "the reactants' complex": ["O 0.643 -1.195 0.448", "Ge 0.166 0.482 1.231", "O -0.480 1.403 -0.221", "Ge 2.328 1.418 1.891", "Ge -1.796 -0.051 2.586", "F -2.751 1.170 -1.031", "Cl 1.154 1.210 -2.837", "O -1.210 -2.325 -0.852", "O -1.504 -0.573 -2.892", "O 2.611 -0.948 -1.167", "H -1.810 1.268 -0.664", "H 0.123 1.414 -1.011", "H 3.063 0.365 2.733", "H 2.053 2.685 2.715", "H 3.111 1.752 0.613", "H -2.680 -0.993 1.754", "H -1.316 -0.737 3.873", "H -2.526 1.263 2.900", "H -2.032 -2.264 -0.339", "H 1.459 -1.140 -0.178", "H -1.341 -1.722 -1.635", "H -0.125 -1.676 -0.066", "H -0.659 -0.072 -2.948", "H -2.107 0.044 -2.435", "H 3.372 -0.548 -0.715", "H 2.254 -0.234 -1.755"], "saddle 1": ["O 0.778 1.124 1.997", "Ge 0.564 -0.154 0.385", "O -0.988 0.579 -0.188", "Ge 0.093 -2.158 1.693", "Ge 2.586 0.599 -0.763", "F 0.496 -1.631 -1.433", "Cl -0.642 3.364 -1.449", "O 0.913 3.574 1.201", "O -3.122 -0.908 -0.794", "O -1.571 -2.617 -1.949", "H 0.069 1.052 2.659", "H -0.874 1.461 -0.632", "H -0.043 -1.773 3.176", "H 1.259 -3.139 1.499", "H -1.216 -2.769 1.171", "H 3.584 -0.571 -0.743", "H 2.215 0.957 -2.209", "H 3.180 1.816 -0.036", "H -2.381 -0.304 -0.513", "H 0.444 3.569 0.324", "H 0.836 2.109 1.722", "H 1.837 3.783 0.991", "H -2.264 -2.003 -1.520", "H -3.514 -1.240 0.028", "H -0.509 -2.122 -1.711", "H -1.730 -2.599 -2.908"], "intermediate 1": ["O -0.483 -0.753 0.570", "Ge -0.115 0.757 -0.515", "O 1.850 0.775 1.047", "Ge 1.618 0.070 -2.093", "Ge -0.709 2.827 0.645", "F -1.645 0.518 -1.567", "Cl -2.057 -0.520 3.045", "O 0.884 0.463 3.573", "O -0.823 -2.937 -0.643", "O -1.657 -1.828 -2.957", "H -0.967 -1.778 -3.635", "H 1.526 0.673 1.981", "H 2.116 -1.315 -1.652", "H 2.751 1.104 -2.032", "H 1.005 0.011 -3.501", "H -2.110 3.252 0.175", "H 0.344 3.868 0.236", "H -0.676 2.585 2.157", "H -0.628 -1.672 0.094", "H 2.322 1.622 1.030", "H 0.025 -3.395 -0.754", "H 1.342 -0.246 4.050", "H -0.046 0.146 3.481", "H -1.692 -0.927 -2.569", "H -1.083 -0.660 1.389", "H -1.092 -2.639 -1.554"], "saddle 2": ["O -1.189 0.784 1.061", "Ge -1.260 -1.033 0.957", "O 0.293 -1.651 0.246", "Ge -3.378 -2.015 0.234", "Ge -0.849 -0.142 -2.499", "F -0.859 -1.370 2.663", "Cl 2.688 0.723 3.229", "O 2.168 1.422 -0.947", "O 2.601 -0.666 0.590", "O 0.942 2.148 1.252", "H -1.744 1.207 0.383", "H 0.173 -1.498 -0.730", "H -2.997 -3.229 -0.617", "H -4.152 -2.399 1.502", "H -4.077 -0.919 -0.574", "H -1.124 -0.483 -4.033", "H 0.377 0.857 -2.820", "H -1.925 1.034 -2.405", "H 2.865 1.961 -1.356", "H 1.518 1.728 1.975", "H 1.523 1.206 -1.661", "H 2.573 0.105 -0.061", "H 2.681 -0.252 1.515", "H 1.657 -1.097 0.524", "H 1.423 1.992 0.376", "H 0.072 1.589 1.198"], "intermediate 2": ["O -1.522 0.965 -0.293", "Ge -0.248 1.739 0.759", "O 1.356 1.282 0.085", "Ge -0.457 1.411 3.173", "Ge -1.019 -2.273 1.315", "F -0.451 3.407 0.165", "Cl 1.742 1.135 -3.027", "O 2.183 -1.835 -2.061", "O -1.182 0.804 -2.746", "O 1.875 -1.263 0.434", "H 1.992 -1.565 -0.541", "H 1.435 1.344 -0.901", "H -0.449 2.811 3.794", "H -1.785 0.680 3.370", "H 0.759 0.572 3.571", "H -1.560 -2.393 2.803", "H -2.239 -1.377 0.784", "H -1.615 -3.649 0.789", "H -1.352 0.879 -1.695", "H 1.740 -0.260 0.370", "H 2.036 -0.949 -2.470", "H 1.471 -2.396 -2.407", "H -0.181 0.942 -2.905", "H -1.656 1.532 -3.191", "H -1.809 0.094 0.065", "H 0.936 -1.638 0.760"], "saddle 3": ["O -0.290 0.193 -1.412", "Ge -1.887 0.444 -0.582", "O -1.691 -0.623 0.872", "Ge -2.681 2.747 -0.306", "Ge 0.713 -2.776 -1.716", "F -2.936 -0.558 -1.619", "Cl 0.661 2.767 1.939", "O 2.482 -0.946 0.814", "O 1.688 1.301 -0.555", "O 0.459 -0.179 2.237", "H -0.388 -0.411 1.715", "H -2.458 -0.592 1.471", "H -1.553 3.638 -0.828", "H -2.951 2.911 1.190", "H -3.953 2.831 -1.157", "H -0.167 -4.038 -1.326", "H 1.404 -3.402 -3.000", "H 1.919 -3.106 -0.713", "H 0.007 -0.835 -1.554", "H 0.651 0.761 -1.005", "H 2.301 -1.737 0.260", "H 3.317 -1.120 1.277", "H 2.168 0.551 -0.122", "H 1.396 1.881 0.202", "H 1.258 -0.544 1.715", "H 0.531 0.840 2.204"], "the products' complex": ["O 0.407 0.433 -1.461", "Ge 1.419 -0.687 -0.538", "O 0.494 -1.055 0.982", "Ge 2.309 -2.600 -1.764", "Ge -2.682 -1.435 -1.219", "F 2.740 0.363 0.121", "Cl -0.292 3.385 -0.691", "O -0.162 0.926 2.498", "O -2.188 1.897 1.268", "O 1.636 2.506 1.604", "H 0.240 1.332 -1.083", "H 0.808 -1.855 1.436", "H 1.114 -3.235 -2.481", "H 2.922 -3.527 -0.710", "H 3.353 -2.042 -2.736", "H -3.930 -2.314 -1.430", "H -1.418 -2.263 -1.500", "H -2.741 -0.231 -2.173", "H -1.023 1.290 2.063", "H -2.659 -0.940 0.237", "H -2.624 1.178 0.780", "H 1.107 2.910 0.872", "H -1.696 2.412 0.580", "H 0.580 1.597 2.230", "H 2.214 1.864 1.148", "H 0.072 0.090 1.967"], "saddle 4": ["O -0.217 0.868 2.297", "Ge -0.153 0.356 0.572", "O -0.296 -1.668 1.125", "Ge 2.075 0.120 -0.413", "Ge -2.349 0.408 -0.488", "F -0.118 2.556 -0.034", "Cl 2.591 1.942 3.137", "O 1.572 3.792 1.029", "O 0.102 -3.121 -0.986", "O -2.062 -2.837 -2.625", "H 0.370 -1.917 1.789", "H -0.147 -2.277 0.322", "H 2.746 1.488 -0.598", "H 1.892 -0.569 -1.779", "H 2.915 -0.783 0.506", "H -2.153 0.752 -1.973", "H -3.188 1.494 0.203", "H -3.033 -0.963 -0.348", "H 0.701 3.180 0.490", "H 0.669 1.164 2.619", "H 1.195 4.576 1.465", "H 1.955 3.210 1.765", "H -0.676 -3.033 -1.595", "H 0.840 -2.703 -1.458", "H -2.755 -2.359 -2.141", "H -2.475 -3.677 -2.881"], "intermediate 3": ["O 1.260 0.008 -0.970", "Ge 0.946 1.523 0.054", "O -1.060 0.414 0.535", "Ge 1.461 1.163 2.417", "Ge -0.431 3.230 -1.029", "F 2.615 2.224 -0.461", "Cl -2.943 0.010 -1.939", "O -0.607 -3.481 -0.666", "O -0.378 -1.452 -2.199", "O -0.486 -2.049 1.658", "H 0.392 -1.941 2.060", "H -0.916 -0.485 0.914", "H 0.216 1.421 3.282", "H 1.925 -0.295 2.603", "H 2.594 2.118 2.833", "H -1.824 3.299 -0.385", "H 0.286 4.584 -0.869", "H -0.556 2.891 -2.526", "H 2.086 0.124 -1.468", "H -1.279 -0.981 -2.172", "H 0.137 -4.100 -0.737", "H -0.527 -3.068 0.230", "H -0.464 -2.301 -1.619", "H 0.296 -0.825 -1.706", "H -1.677 0.297 -0.228", "H -1.065 -2.327 2.387"], "saddle 5": ["O -0.304 1.717 0.597", "Ge -1.107 0.784 -0.750", "O 0.105 -0.442 -1.340", "Ge -3.460 0.148 -0.828", "Ge -1.537 -1.042 2.216", "F -0.797 2.051 -1.994", "Cl 3.196 -0.731 1.760", "O 2.343 0.954 -2.177", "O 2.242 1.692 0.323", "O 1.063 -2.134 0.238", "H -0.534 1.230 1.420", "H 0.892 0.004 -1.741", "H -4.004 0.619 -2.187", "H -3.484 -1.376 -0.686", "H -4.121 0.867 0.350", "H -1.046 -0.974 3.733", "H -0.814 -2.463 1.938", "H -2.948 -1.709 2.534", "H 3.144 0.480 -2.457", "H 1.809 -1.672 0.757", "H 2.203 1.651 -2.839", "H 2.356 1.464 -0.660", "H 1.222 1.737 0.480", "H 2.587 0.888 0.843", "H 0.339 -2.316 0.901", "H 0.655 -1.426 -0.432"]}, "run_times": ["search by a learned potential (OrbMol-v2) plus a model of solvation (26 atoms): 757 s on 32 vCPUs (AMD EPYC).", "convergence of saddles, with the descents to their ends, by B3LYP-D4 in C-PCM water, in PySCF, 10 runs (26 atoms): 628 to 3,008 s each on 16 vCPUs (AMD EPYC, Intel Xeon).", "relaxation of the lowest candidates by B3LYP-D4 in C-PCM water, in PySCF, 8 runs (26 atoms): 51 to 1,398 s each on 16 vCPUs (AMD EPYC).", "vibrations by B3LYP-D4 in C-PCM water, in PySCF, 11 runs (26 atoms): 455 to 780 s each on 32 vCPUs (AMD EPYC, Intel Xeon).", "def2-TZVPD single points in PySCF, in four functionals in SMD water, and in ωB97M-V also in C-PCM and a vacuum, 12 runs (26 atoms): 546 to 773 s each on 8 vCPUs (AMD EPYC, Intel Xeon).", "search by a learned potential (OrbMol-v2) plus a model of solvation, 4 runs (13 atoms): 85 to 255 s each on 16 vCPUs (AMD EPYC, Intel Xeon).", "relaxation of the lowest candidates by B3LYP-D4 in C-PCM water, in PySCF, 10 runs (2 to 13 atoms): 12 to 264 s each on 4 vCPUs (AMD EPYC).", "vibrations by B3LYP-D4 in C-PCM water, in PySCF (13 atoms): 180 s on 16 vCPUs (Intel Xeon).", "vibrations by B3LYP-D4 in C-PCM water, in PySCF, 5 runs (2 to 13 atoms): 7 to 188 s each on 4 vCPUs (AMD EPYC).", "def2-TZVPD single points in PySCF, in four functionals in SMD water, and in ωB97M-V also in C-PCM and a vacuum, 6 runs (2 to 13 atoms): 11 to 161 s each on 4 vCPUs (AMD EPYC).", "search by a learned potential (OrbMol-v2) plus a model of solvation, 3 runs (2 to 10 atoms): 11 to 206 s each on 4 vCPUs (AMD EPYC)."]}